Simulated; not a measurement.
{"formula": "BaNiB2O5", "space_group": "P1", "property": "magnetic ground state among collinear orders", "method": {"name": "r²SCAN+U (U = 2.4 eV on Ni)", "program": "dft", "known_error": "On oxides and halides with a U in our tests, it told rightly whether a magnet has a net moment or is an antiferromagnet in 158 of 184, missed measured ordered moments by 0.3 μB on average, and gave an order to 10 of 11 that really have none. Its competing phases and elements may have used any of our builds. Put on one zero, their energies agreed within 0.13 meV per atom in nine of ten, but about one magnetic run in fifty ended in another state."}, "notes": ["The moments are spins alone, and a site's is that within a sphere whose radius is about 0.4 of its atom's shortest bond.", "A label such as O2 counts that element's sites, in the structure's order.", "In our tests on oxides of divalent Mn or Ni, the gap in r²SCAN with a U was mostly too narrow, by up to 1.8 eV.", "With a U, an order of the d orbitals can distort a crystal far more than it really does."], "caution": "Some of these results are doubtful; see the notes after them.", "values": {"magnetic_order": "antiferromagnetic", "kind_of_order_is_decided_in_this_method": true, "net_moment_μB_per_formula_unit": 0.0, "site_moments_μB": {"Ni": [1.65, -1.65], "O2": [0.04, -0.04]}, "list_of_orders": [{"order": "the ground state's order (spins opposed in all of the Ni–Ni pairs at 4.06 Å, all at 5.52 Å and all at 5.65 Å)", "energy_meV_per_magnetic_atom": -0.5}, {"order": "spins opposed in all of the Ni–Ni pairs at 4.06 Å, none at 5.52 Å and all at 5.65 Å", "energy_meV_per_magnetic_atom": -0.5}, {"order": "spins opposed in none of the Ni–Ni pairs at 4.06 Å, all at 5.52 Å and all at 5.65 Å", "energy_meV_per_magnetic_atom": -0.4}, {"order": "spins opposed in all of the Ni–Ni pairs at 4.06 Å, all at 5.52 Å and none at 5.65 Å", "energy_meV_per_magnetic_atom": -0.4}, {"order": "parallel spins", "energy_meV_per_magnetic_atom": 0}]}, "structure": {"cell": {"a": 4.063, "b": 5.517, "c": 5.648, "alpha": 110.34, "beta": 95.99, "gamma": 93}, "sites": [["Ba", "1a", 0, 0, 0], ["Ni", "1a", 0.5416, 0.3987, 0.5876], ["B", "1a", 0.3749, 0.8679, 0.4817], ["B", "1a", 0.6103, 0.5191, 0.132], ["O", "1a", 0.2265, 0.0924, 0.5319], ["O", "1a", 0.4104, 0.7485, 0.6553], ["O", "1a", 0.498, 0.7671, 0.2434], ["O", "1a", 0.5579, 0.3284, 0.228], ["O", "1a", 0.7781, 0.4779, 0.9282]], "relaxed_in": "r²SCAN+U (U = 2.4 eV on Ni)", "starting_structure": "a calculated one from the Open Quantum Materials Database"}, "ground_state": {"method": "r²SCAN+U", "program": "dft", "energy_above_hull_meV_per_atom": 59}, "notes_on_the_results": {"notes": ["By their coarse meshes of k-points, the list's energies can be several meV off.", "The lowest orders that were compared lie within 1 meV per magnetic atom of each other, so in this method the crystal would order only below about 10 K, if at all, unless other pairs of spins couple more strongly.", "The crystal's relaxation began in space group C2 with 9 atoms in the primitive cell, and didn't keep that symmetry.", "Spins are opposed in all of the Ni–Ni pairs at 4.06 Å and in all at 5.52 Å. The spins form alternating (1 1 −1) layers, 3.1 Å apart.", "This is the lowest state found from nine collinear starts. The list's distances and energies, per Ni, are from rougher runs with fewer k-points, on the structure relaxed from parallel spins. With the full k-points, and relaxed only where that promised a gain, this state lies 0.5 meV per Ni below parallel spins. Relaxing this order promised next to no gain, so its structure is the one to which the parallel start relaxed. The list leaves out further states, from −0.3 up.", "The electrons with a U may settle in several states, and this is the lowest that a search found in this cell. The orbitals with a U have less symmetry than the starting structure, and the atoms were free to follow. A run that starts from free atoms' orbitals, with high parallel spins, ends instead in another insulating state. That lies 4 meV per atom above the lowest state that a search of the orbitals finds, with both on a starting guess that a learned potential had relaxed and DFT hadn't."]}}